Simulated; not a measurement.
{"formula": "C15H14O3", "space_group": "Pc", "property": "Bader charges", "method": {"name": "r²SCAN+rVV10, with Bader's analysis of the density", "program": "our DFT code", "known_error": "In our tests on over 100 crystals, our DFT code's and VASP's mean charges of an element differed by 0.01 e in the median, and by about 0.3 e at most, in perchlorates, where our DFT code's match a calculation with all the electrons."}, "notes": ["Sites are numbered by element in the order of the structure's list, and are given only where an element's atoms differ by 0.05 e or more.", "A Bader charge is not an oxidation state: in a salt it's usually smaller, and in an alloy it also counts how the atoms share the space.", "Our own script averages the atoms' charges, and gives any maximum of the density on a bond between two like atoms of a non-metal or metalloid to those atoms.", "The remaining notes are on the crystal's structure and ground state.", "In a crystal of molecules, the gap in r²SCAN+rVV10 was typically 35 to 45% narrower than by G₀W₀ in our tests."], "structure": {"cell": {"a": 13.013, "b": 6.676, "c": 6.493, "beta": 96.75}, "sites": [["C", "2a", 0, 0.168, 0], ["C", "2a", 0.0524, 0.3105, 0.6905], ["C", "2a", 0.08, 0.2371, 0.8914], ["C", "2a", 0.1891, 0.2373, 0.9855], ["C", "2a", 0.2095, 0.287, 0.1984], ["C", "2a", 0.2658, 0.1975, 0.8607], ["C", "2a", 0.3009, 0.3096, 0.3231], ["C", "2a", 0.3739, 0.2036, 0.9019], ["C", "2a", 0.4076, 0.2856, 0.2902], ["C", "2a", 0.4376, 0.2424, 0.0829], ["C", "2a", 0.5875, 0.2056, 0.9055], ["C", "2a", 0.7399, 0.3145, 0.4332], ["C", "2a", 0.8726, 0.2416, 0.7085], ["C", "2a", 0.8984, 0.1678, 0.9096], ["C", "2a", 0.9505, 0.3158, 0.5989], ["H", "2a", 0.0175, 0.1077, 0.1553], ["H", "2a", 0.1121, 0.3692, 0.6041], ["H", "2a", 0.141, 0.3166, 0.2743], ["H", "2a", 0.2384, 0.1541, 0.7026], ["H", "2a", 0.295, 0.3557, 0.4817], ["H", "2a", 0.4134, 0.1743, 0.7668], ["H", "2a", 0.5637, 0.3193, 0.789], ["H", "2a", 0.5687, 0.0559, 0.8441], ["H", "2a", 0.6559, 0.304, 0.4094], ["H", "2a", 0.67, 0.216, 0.9536], ["H", "2a", 0.7642, 0.4709, 0.4258], ["H", "2a", 0.7737, 0.2283, 0.3143], ["H", "2a", 0.8374, 0.1082, 0.9921], ["H", "2a", 0.9331, 0.3761, 0.4439], ["O", "2a", 0.4765, 0.3039, 0.4389], ["O", "2a", 0.5402, 0.2397, 0.0907], ["O", "2a", 0.7711, 0.2326, 0.6342]], "relaxed_in": "r²SCAN+rVV10", "starting_structure": "a measured one from the Crystallography Open Database"}, "values": {"mean_charges_e": {"C": 0.17, "H": 0.06, "O": -1.16}, "charges_of_unlike_sites_e": {"C1": -0.04, "C2": -0.04, "C3": -0.02, "C4": 0.0, "C5": -0.05, "C6": -0.02, "C7": -0.06, "C8": -0.01, "C9": 0.98, "C10": 0.57, "C11": 0.42, "C12": 0.42, "C13": 0.52, "C14": -0.03, "C15": -0.03, "H1": 0.06, "H2": 0.04, "H3": 0.05, "H4": 0.05, "H5": 0.06, "H6": 0.1, "H7": 0.1, "H8": 0.07, "H9": 0.13, "H10": 0.04, "H11": 0.03, "H12": 0.02, "H13": 0.06, "H14": 0.07, "O1": -1.19, "O2": -1.14, "O3": -1.16}, "mean_basin_volumes_Å3": {"C": 9.9, "H": 6.1, "O": 15.1}}, "ground_state": {"method": "r²SCAN+rVV10", "program": "our DFT code", "energy_above_hull_meV_per_atom": 237, "magnetic_order": "none"}, "notes_on_the_results": {"notes": ["The remaining notes are on the crystal's structure and ground state.", "Its volume ends 7% smaller than in the measured structure from which it began. The calculation leaves out thermal and zero-point expansion."]}, "run_times": {"this_property": ["Our DFT code, r²SCAN+rVV10 single point with Bader charges (64 atoms, 72 k-points): 32 s on 16 vCPUs (AMD EPYC)."]}}